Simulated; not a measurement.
{"formula": "C12H22CaO14", "space_group": "C2", "property": "Bader charges", "method": {"name": "r²SCAN+rVV10, with Bader's analysis of the density", "program": "our DFT code", "known_error": "In our tests on over 100 crystals, our DFT code's and VASP's mean charges of an element differed by 0.01 e in the median, and by about 0.3 e at most, in perchlorates, where our DFT code's match a calculation with all the electrons."}, "notes": ["Sites are numbered by element in the order of the structure's list, and are given only where an element's atoms differ by 0.05 e or more.", "A Bader charge is not an oxidation state: in a salt it's usually smaller, and in an alloy it also counts how the atoms share the space.", "Our own script averages the atoms' charges, and gives any maximum of the density on a bond between two like atoms of a non-metal or metalloid to those atoms.", "The remaining notes are on the crystal's structure and ground state.", "The gap in r²SCAN+rVV10 is typically 20 to 30% too narrow, by our tests."], "values": {"mean_charges_e": {"Ca": 1.65, "H": 0.31, "C": 0.72, "O": -1.22}, "charges_of_unlike_sites_e": {"H1": 0.04, "H2": 0.64, "H3": 0.65, "H4": 0.03, "H5": 0.63, "H6": 0.04, "H7": 0.03, "H8": 0.63, "H9": 0.05, "H10": 0.06, "H11": 0.62, "C1": 0.51, "C2": 0.54, "C3": 1.74, "C4": 0.53, "C5": 0.49, "C6": 0.5, "O1": -1.21, "O2": -1.19, "O3": -1.29, "O4": -1.23, "O5": -1.27, "O6": -1.17, "O7": -1.19}, "mean_basin_volumes_Å3": {"Ca": 11.1, "H": 4.1, "C": 6.0, "O": 14.9}}, "structure": {"cell": {"a": 15.56, "b": 5.747, "c": 8.988, "beta": 100.54}, "sites": [["Ca", "2a", 0, 0.0054, 0], ["H", "4c", 0.0144, 0.8849, 0.3705], ["H", "4c", 0.0817, 0.5431, 0.0877], ["H", "4c", 0.12, 0.743, 0.8236], ["H", "4c", 0.1151, 0.5696, 0.3626], ["H", "4c", 0.1289, 0.1958, 0.2562], ["H", "4c", 0.1209, 0.9739, 0.4608], ["H", "4c", 0.1163, 0.0625, 0.6648], ["H", "4c", 0.1882, 0.4134, 0.6168], ["H", "4c", 0.2116, 0.9058, 0.1873], ["H", "4c", 0.2242, 0.5286, 0.0865], ["H", "4c", 0.2491, 0.3587, 0.389], ["C", "4c", 0.0801, 0.9279, 0.3529], ["C", "4c", 0.118, 0.7177, 0.2863], ["C", "4c", 0.1201, 0.3129, 0.8392], ["C", "4c", 0.1472, 0.0753, 0.7844], ["C", "4c", 0.2122, 0.7623, 0.2681], ["C", "4c", 0.2467, 0.051, 0.7941], ["O", "4c", 0.064, 0.6771, 0.1435], ["O", "4c", 0.0716, 0.1215, 0.252], ["O", "4c", 0.0956, 0.3185, 0.9651], ["O", "4c", 0.1156, 0.9, 0.8698], ["O", "4c", 0.1248, 0.4842, 0.7541], ["O", "4c", 0.2354, 0.3399, 0.2788], ["O", "4c", 0.2382, 0.3301, 0.5885]], "relaxed_in": "r²SCAN+rVV10", "starting_structure": "a measured one from the Crystallography Open Database"}, "ground_state": {"method": "r²SCAN+rVV10", "program": "our DFT code", "energy_above_hull_meV_per_atom": 182, "magnetic_order": "none"}, "notes_on_the_results": {"notes": ["The basins leave out 4% of the cell, where the density is under 0.001 electrons per bohr³.", "The remaining notes are on the crystal's structure and ground state.", "Its volume ends 6% smaller than in the measured structure from which it began. The calculation leaves out thermal and zero-point expansion."]}, "run_times": {"this_property": ["Our DFT code, r²SCAN+rVV10 single point with Bader charges (49 atoms, 120 k-points): 32 s on 16 vCPUs (AMD EPYC)."]}}